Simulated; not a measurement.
{"series": "H on the dangling bonds in a stack of GeO₂ on Ge(111)", "what_changes": "the site", "about": "These values are gathered from the members' own records, and the series may have further members that aren't given here. A pair of members is compared in the methods that have both. The methods disagree on it if two put it in opposite orders, each by more than any stated margin, and it's otherwise too close to tell if one is within that margin. Signs are counted likewise. A percentage is null where the mean size is within the margin. Agreement between methods doesn't show that they're right.", "quantities": [{"quantity": "the binding energy against the free atoms or radicals, in eV, with the Fermi level at mid-gap in Ge", "methods_and_checks": ["Plane-wave PAW DFT, with waves that fade out about a cutoff of 510 eV and end at 561, the one k-point (¼, ¼, ¼) and 0.01 eV of Gaussian smearing. The meta-GGA r²SCAN and the screened hybrid HSE06 each relaxed all the atoms, at a fixed lattice. The learned potential PET-MAD proposed the forms. Each defect is in its lowest held charge, and a group such as OH is whole unless a note says otherwise. A layer's band edges are calculated apart, in the same functional on a k-mesh, and lined up by the potential at its inner atoms. They are the bulk material's, and lack a thin layer's confinement, though a monolayer's are those of the lone sheet. A crystal's have r²SCAN's shift from spin–orbit coupling, which nothing else has, and a glass's lie in the tails of its bands. Against 10 measured activation energies of H₂'s reaction with dangling bonds and of the H's loss, with zero-point terms, HSE06 was 0.35 eV off on average (16% of their size). That missed our marks, but beat predicting no change between like cases. The others' mean misses were: HISS 0.36 eV (17%), r²SCAN 0.39 eV (18%). At the Si and Ge of a channel, its barriers counted from H₂ in the gas were on average 0.33 eV too low (21%), and its energies to free an H atom 0.48 eV too high (18%). Some of the measured barriers count from H₂ dissolved in the oxide, which could move that first error by 0.1 eV (6%) either way. Those are all in Si, SiGe, SiC or SiO₂, and no other material's, passivant's or step's energy was checked. r²SCAN's anharmonic X–H stretches were on average 2.6% from 12 measured ones, some of them on free surfaces. That failed our check, as it did no better between like cases than predicting no change. Against 10 measured levels of dangling bonds at Si and SiC under SiO₂, HSE06 was 0.58 eV off on average (28% of the gap). That failed our check, as it did no better between like cases than predicting no change. On Si its +1/0 levels were on average 0.31 eV too low (28%), and its 0/−1 levels 0.13 eV too high (12%). On SiC those of a C adatom over a second-layer C, which may not be the measured centre, were 2.01 eV too high (62%). Against 46 measured levels of main-group defects in bulk crystals, placed in the middle of such stacks' channels, HSE06 gave a value for 43, and was 0.13 eV off on average (7% of the gap). That missed our marks, but beat predicting no change between like cases. Against 24 measured levels of transition metals placed likewise, HSE06 was 0.18 eV off on average (13% of the gap). That passed our check. Against 9 measured levels in insulators, which are less surely assigned, HSE06 gave a value for 7, and was 0.54 eV off on average (8% of the insulator's calculated gap), mostly too low. That missed our marks, but beat predicting no change between like cases. Against 36 measured valence offsets at insulators, HSE06 was 0.73 eV off on average (36% of their size), mostly too low. That missed our marks, but beat predicting no change between like cases. HSE06's isotropic hyperfine couplings were a median of 22% from 9 measured ones. That missed our marks, but beat predicting no change between like cases. For GeO₂ on Ge(111), the HSE06 barrier for holes from Ge into amorphous GeO₂, as a mean over its interfaces, is 0.59 eV (15%) under the median of 3 laboratories' measurements, which span 0.9 eV."], "members": [{"member": "a dangling bond on Ge, backed by three O, at H94, 5.9 Å into the amorphous GeO₂ from interface 2, Ge(111) under GeO₂", "note": "At mid-gap HSE06 has the charge +1 when bare, and 0 with the passivant.", "HSE06": 3.53, "HISS": 3.75, "r²SCAN": 3.61}, {"member": "a dangling bond on O, backed by one Ge, at H96, 5.3 Å into the amorphous GeO₂ from interface 2, Ge(111) under GeO₂", "note": "At mid-gap HSE06 has the charge −1 when bare, and 0 with the passivant.", "HSE06": 4.47, "HISS": 4.73, "r²SCAN": 4.32}], "agreement": {"margin": 0.05, "all methods": {"on_each_member's_sign": {"agree": 2, "disagree": 0}, "on_each_pair's_order": {"agree": 1, "disagree": 0}}, "HISS against HSE06": {"on_each_member's_sign": {"agree": 2, "disagree": 0}, "on_each_pair's_order": {"agree": 1, "disagree": 0}, "mean_difference": 0.24, "mean_absolute_difference_as_percent_of_the_mean_size": 6.0, "mean_absolute_difference_in_changes_between_members_as_percent_of_their_mean_size": 4.3}, "r²SCAN against HSE06": {"on_each_member's_sign": {"agree": 2, "disagree": 0}, "on_each_pair's_order": {"agree": 1, "disagree": 0}, "mean_difference": -0.035, "mean_absolute_difference_as_percent_of_the_mean_size": 2.9, "mean_absolute_difference_in_changes_between_members_as_percent_of_their_mean_size": 24.5}}}, {"quantity": "the energy that passivation takes up, in eV, with atoms exchanged with their elements and the Fermi level at mid-gap in Ge", "methods_and_checks": ["Plane-wave PAW DFT, with waves that fade out about a cutoff of 510 eV and end at 561, the one k-point (¼, ¼, ¼) and 0.01 eV of Gaussian smearing. The meta-GGA r²SCAN and the screened hybrid HSE06 each relaxed all the atoms, at a fixed lattice. The learned potential PET-MAD proposed the forms. Each defect is in its lowest held charge, and a group such as OH is whole unless a note says otherwise. A layer's band edges are calculated apart, in the same functional on a k-mesh, and lined up by the potential at its inner atoms. They are the bulk material's, and lack a thin layer's confinement, though a monolayer's are those of the lone sheet. A crystal's have r²SCAN's shift from spin–orbit coupling, which nothing else has, and a glass's lie in the tails of its bands. Against 10 measured activation energies of H₂'s reaction with dangling bonds and of the H's loss, with zero-point terms, HSE06 was 0.35 eV off on average (16% of their size). That missed our marks, but beat predicting no change between like cases. The others' mean misses were: HISS 0.36 eV (17%), r²SCAN 0.39 eV (18%). At the Si and Ge of a channel, its barriers counted from H₂ in the gas were on average 0.33 eV too low (21%), and its energies to free an H atom 0.48 eV too high (18%). Some of the measured barriers count from H₂ dissolved in the oxide, which could move that first error by 0.1 eV (6%) either way. Those are all in Si, SiGe, SiC or SiO₂, and no other material's, passivant's or step's energy was checked. r²SCAN's anharmonic X–H stretches were on average 2.6% from 12 measured ones, some of them on free surfaces. That failed our check, as it did no better between like cases than predicting no change. Against 10 measured levels of dangling bonds at Si and SiC under SiO₂, HSE06 was 0.58 eV off on average (28% of the gap). That failed our check, as it did no better between like cases than predicting no change. On Si its +1/0 levels were on average 0.31 eV too low (28%), and its 0/−1 levels 0.13 eV too high (12%). On SiC those of a C adatom over a second-layer C, which may not be the measured centre, were 2.01 eV too high (62%). Against 46 measured levels of main-group defects in bulk crystals, placed in the middle of such stacks' channels, HSE06 gave a value for 43, and was 0.13 eV off on average (7% of the gap). That missed our marks, but beat predicting no change between like cases. Against 24 measured levels of transition metals placed likewise, HSE06 was 0.18 eV off on average (13% of the gap). That passed our check. Against 9 measured levels in insulators, which are less surely assigned, HSE06 gave a value for 7, and was 0.54 eV off on average (8% of the insulator's calculated gap), mostly too low. That missed our marks, but beat predicting no change between like cases. Against 36 measured valence offsets at insulators, HSE06 was 0.73 eV off on average (36% of their size), mostly too low. That missed our marks, but beat predicting no change between like cases. HSE06's isotropic hyperfine couplings were a median of 22% from 9 measured ones. That missed our marks, but beat predicting no change between like cases. For GeO₂ on Ge(111), the HSE06 barrier for holes from Ge into amorphous GeO₂, as a mean over its interfaces, is 0.59 eV (15%) under the median of 3 laboratories' measurements, which span 0.9 eV."], "members": [{"member": "a dangling bond on Ge, backed by three O, at H94, 5.9 Å into the amorphous GeO₂ from interface 2, Ge(111) under GeO₂", "note": "At mid-gap HSE06 has the charge +1 when bare, and 0 with the passivant.", "HSE06": -1.26, "HISS": -1.49, "r²SCAN": -1.28}, {"member": "a dangling bond on O, backed by one Ge, at H96, 5.3 Å into the amorphous GeO₂ from interface 2, Ge(111) under GeO₂", "note": "At mid-gap HSE06 has the charge −1 when bare, and 0 with the passivant.", "HSE06": -2.21, "HISS": -2.47, "r²SCAN": -1.99}], "agreement": {"margin": 0.05, "all methods": {"on_each_member's_sign": {"agree": 2, "disagree": 0}, "on_each_pair's_order": {"agree": 1, "disagree": 0}}, "HISS against HSE06": {"on_each_member's_sign": {"agree": 2, "disagree": 0}, "on_each_pair's_order": {"agree": 1, "disagree": 0}, "mean_difference": -0.245, "mean_absolute_difference_as_percent_of_the_mean_size": 14.1, "mean_absolute_difference_in_changes_between_members_as_percent_of_their_mean_size": 3.2}, "r²SCAN against HSE06": {"on_each_member's_sign": {"agree": 2, "disagree": 0}, "on_each_pair's_order": {"agree": 1, "disagree": 0}, "mean_difference": 0.1, "mean_absolute_difference_as_percent_of_the_mean_size": 6.9, "mean_absolute_difference_in_changes_between_members_as_percent_of_their_mean_size": 25.3}}}]}